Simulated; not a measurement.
{"formula": "HfOS", "space_group": "P2_13", "property": "point defect", "of": {"defect": "Fe on Hf's site"}, "method": {"name": "HSE06 supercell at one k-point, with the atoms held where r²SCAN left them after a search in PBEsol, and corrected for its size", "program": "VASP 6.6.1, with our DFT code for the band gap and the permittivities, and pydefect 0.10.1 for the correction", "known_error": "Twelve levels of V to Ni in five semiconductors, none an oxide or halide, lay 0.2 eV too near the valence band on average and up to 0.75."}, "notes": ["Where Fe has a partly filled d or f shell, its levels are less sure, since its structures and spins are r²SCAN's, and a hybrid too can misplace such a shell.", "Only the nearest neighbours are listed, so longer bonds may be left out.", "The remaining notes are on the crystal's structure and ground state.", "The gap in r²SCAN is typically 20 to 30% too narrow, by our tests.", "With spin–orbit coupling a gap in r²SCAN is usually too narrow, so it needn't be nearer the real one than the gap without."], "caution": "Some of these results are doubtful; see the notes after them.", "values": {"host_band_gap_eV": 4.01, "stable_charges": null, "transition_levels": [{"charges": "+1/0", "above_valence_band_eV": null, "below_conduction_band_eV": null}, {"charges": "0/-1", "above_valence_band_eV": 0.33, "below_conduction_band_eV": 3.68}, {"charges": "-1/-2", "above_valence_band_eV": 1.97, "below_conduction_band_eV": 2.04}]}, "structure": {"cell": {"a": 5.681}, "sites": [["Hf", "4a", 0.32, 0.32, 0.32], ["O", "4a", 0.9048, 0.9048, 0.9048], ["S", "4a", 0.5812, 0.5812, 0.5812]], "relaxed_in": "r²SCAN", "starting_structure": "a calculated one from the Materials Project"}, "ground_state": {"method": "r²SCAN", "program": "our DFT code", "energy_above_hull_meV_per_atom": 0, "magnetic_order": "none"}, "notes_on_the_results": {"notes": ["Charges from +2 to −4 were calculated, in a supercell of 48 atoms whose images lie 9.8 Å apart. There, at one mean-value k-point, away from Γ, VASP relaxed 35 defect structures with PBEsol, and then, with r²SCAN, the best at each charge that the defect held. A relaxation stops, often at its first step in the second functional, once it is predicted to gain under 4 meV more in the first or 8 meV in the second, and that gain is counted. One that runs out of steps may have up to 50 meV left. The size correction (after Kumagai and Oba) uses a static permittivity of 15.4.", "VASP then ran HSE06 on six of the defect's structures and on the perfect cell, with the atoms held. Those are the states that were stable in r²SCAN or might become so, and the hybrid hasn't tested any other charge. The valence-band top is the perfect cell's highest level, moved by r²SCAN's step from its k-point to the true top, and the gap of 4.0 eV is HSE06's by our DFT code. These values leave out spin–orbit coupling, which narrows the ground state's gap by 0.11 eV.", "A carrier is widely spread in the hybrid. In so small a cell its exchange with itself and the size correction then make its level too deep, so that isn't settled.", "As the Fermi level rises through the gap, the defect's charge seems to go from +1 to 0, then −1, then −2. (+1/0) isn't settled, and came out 0.11 eV above the valence-band top and 3.90 eV below the conduction-band bottom. (0/−1) lies 0.33 eV above the valence-band top and 3.68 eV below the conduction-band bottom. (−1/−2) lies 1.97 eV above the valence-band top and 2.04 eV below the conduction-band bottom.", "Counting from the valence-band top, the study from r²SCAN's energies, in the same gap, has (0/−1) at 0.55 eV; (−1/−2) at 2.42 eV; (−2/−3) at 3.94 eV.", "At a charge of −2, with four unpaired electrons and 95% of the atoms' spin on one Fe, it has 3 O at 2.15 to 2.19 Å and 4 S at 2.66 to 2.69 Å, where Hf had 3 O at 2.08 Å and 4 S at 2.57 to 2.71 Å. At a charge of −1, with five unpaired electrons and 86% of the atoms' spin on one Fe, it has 3 O at 2.07 Å and 4 S at 2.53 to 2.72 Å, where Hf had 3 O at 2.08 Å and 4 S at 2.57 to 2.71 Å. At a charge of 0, with four unpaired electrons and 82% of the atoms' spin on one Fe, it has 3 O at 1.99 to 2.08 Å and 4 S at 2.47 to 2.78 Å, where Hf had 3 O at 2.08 Å and 4 S at 2.57 to 2.71 Å. At a charge of +1, with three unpaired electrons and 76% of the atoms' spin on one Fe, it has 3 O at 2.01 to 2.05 Å and 4 S at 2.58 to 2.68 Å, where Hf had 3 O at 2.08 Å and 4 S at 2.57 to 2.71 Å.", "At a charge of 0, HSE06 leaves a force of 0.9 eV/Å, net of any in the perfect cell, on an atom, so that state might gain up to some tenths of an eV by relaxing. At a charge of +1 a carrier has a wide orbital, which in so small a cell gains up to 0.18 eV too much by exchange with itself, so it may be bound that much less.", "HSE06 often makes so wide a gap too narrow, by a few tenths of an eV or, in the widest, by over 2 eV, so levels may lie further from one edge or both than is given, and one just inside the true gap may be missed.", "The remaining notes are on the crystal's structure and ground state.", "Learned potentials relaxed some other structures of this formula and put them higher, and DFT didn't calculate them, so one may still be lower."]}, "run_times": {"this_property": ["Our DFT code, r²SCAN single point (12 atoms, 54 k-points): 14 s on 4 vCPUs (Intel Xeon).", "Our DFT code, HSE06 single point with band energies (12 atoms, 32 k-points, bands at 2 k-points): 25 s on 16 vCPUs (AMD EPYC).", "Our DFT code, r²SCAN single point with band energies (12 atoms, 5×5×5 k-mesh, bands at 4 k-points): 9 s on 4 vCPUs (AMD EPYC).", "Our DFT code, r²SCAN DFPT Γ-point phonons, permittivity and Born charges with their ground state (12 atoms, 54 k-points, further k-points of its own for the field's response): 19 s on 16 vCPUs (AMD EPYC).", "pydefect, finite-size charge corrections, 42 runs: 1 to 4 s each on 4 vCPUs, summing to 1.9 min.", "Its runs, timed or not, include those on the perfect crystal, and the semilocal search for the defect's structures."]}}